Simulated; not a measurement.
{"formula": "ZnWN2", "space_group": "P6_3/mmc", "property": "point defect", "of": {"defect": "W on Zn's site"}, "method": {"name": "r²SCAN supercell at one k-point, searched from several starting structures in PBEsol, relaxed in VASP, given its energies by single points in our DFT code, corrected for its size, and set against HSE06's band edges", "program": "VASP 6.6.1 for the supercells' structures, with our DFT code for their energies, our DFT code for the band edges and the permittivity, and pydefect 0.10.1 for the correction", "known_error": "This sort of defect wasn't checked systematically, but donors' levels deeper than 0.1 eV were 0.4 eV from measured ones on average, and anion vacancies' 0.6 eV; formation energies were 0.5 eV off for Schottky and Frenkel pairs, nearly all in halides, and a like calculation of neutral oxygen vacancies was 0.8 eV off. All those tests but the oxygen vacancies' had VASP's energies for the supercells, and not our DFT code's. The cells weren't relaxed again in our DFT code, which would usually change the energies only slightly."}, "notes": ["Charges from +3 to −2 were calculated, in a supercell of 96 atoms whose images lie 10.1 Å apart. There, at one mean-value k-point, away from Γ, VASP relaxed 23 defect structures with PBEsol, and then, with r²SCAN, the best at each charge that the defect held. A relaxation stops, often at its first step in the second functional, once it is predicted to gain under 4 meV more in the first or 8 meV in the second, and that gain is counted. One that runs out of steps may have up to 50 meV left. The size correction (after Kumagai and Oba) uses a static permittivity of 18 to 36 by axis."], "caution": "Some of these results are doubtful; see the notes after them.", "structure": {"cell": {"a": 2.904, "c": 10.768}, "sites": [["Zn", "2a", 0, 0, 0], ["W", "2c", "1/3", "2/3", 0.25], ["N", "4f", "1/3", "2/3", 0.6294]], "relaxed_in": "r²SCAN", "starting_structure": "a calculated one from the Open Quantum Materials Database"}, "values": {"host_band_gap_eV": 0.96, "stable_charges": [2, 1, -1], "further_charges_may_be_stable": true, "transition_levels": [{"charges": "+2/+1", "above_valence_band_eV": 0.04, "below_conduction_band_eV": 0.92}, {"charges": "+1/-1", "above_valence_band_eV": null, "below_conduction_band_eV": null}], "formation_energy_with_fermi_level_at_valence_band_top_eV": {"+3": 3.05, "+2": 2.53, "+1": 2.57, "0": 3.5, "-1": 4.37}, "formation_energy_with_fermi_level_in_mid_gap_eV": 3.05, "growth_for_these_energies": {"chemical_potentials_from_elements_at_0_K_eV": {"W": -0.23, "Zn": 0.0}, "in_equilibrium_with": ["the phases into which the crystal would decompose, in its place", "elemental Zn", "solid W₂N₃ from the Materials Project", "solid Zn₃WN₄ from the Materials Project"]}, "unpaired_electrons": {"+2": 2, "+1": 3, "-1": 1}}, "ground_state": {"method": "r²SCAN", "program": "our DFT code", "energy_above_hull_meV_per_atom": 35, "magnetic_order": "none"}, "notes_on_the_results": {"notes": ["Aligned by the mean electrostatic potential, HSE06's valence-band top lies 0.26 eV below r²SCAN's, and its conduction-band bottom 0.21 eV above r²SCAN's, whose gap is 0.48 eV with the supercell's settings. These values leave out spin–orbit coupling, which hardly changes the ground state's gap. Unless it is said below, a deep level stays put while those edges move, so its depth changes by that edge's shift.", "The formation energies and levels are from single points in our DFT code with r²SCAN, at the same k-point, on the structures that VASP relaxed: the perfect cell's and the defect's at charges of +3, +2, +1, 0, −1 and −2. The elements' energies are our DFT code's too, as the chemical potentials are. The structures, the spins and the orbitals that decide which states count are VASP's. So are r²SCAN's own gap and band edges above.", "It isn't clear whether one of its orbitals shifts with a band edge from r²SCAN to HSE06, which leaves its donor level and its acceptor level unsettled.", "At a charge of +2, with two unpaired electrons and 79% of the atoms' spin on one W, it has 6 N at 2.15 Å, where Zn had 6 N at 2.18 Å. At a charge of +1, with three unpaired electrons and 74% of the atoms' spin on one W, it has 6 N at 2.19 Å, where Zn had 6 N at 2.18 Å. At a charge of −1, with one unpaired electron and 67% of the atoms' spin on one W, it has 5 N at 2.03 to 2.36 Å, where Zn had 6 N at 2.18 Å (of which 1 N is now 2.54 Å away), and lies 0.5 Å off the site.", "By these energies the crystal can't form from N₂ at 1000 K and 1 bar (−1.03 eV for N), so, of the growths that its competing phases allow, the one that needs the least of that gas is taken, whether or not it is the best. These energies put the crystal 35 meV per atom above its competing phases of other formulas, so it is taken as level with them, which narrows the chemical potentials' range or fixes them.", "Where W has a partly filled d or f shell, its levels are less sure, since r²SCAN misplaces such a shell. That near the valence-band top, and at so high a charge, (+2/+1) may not lie in the gap at all, given the error of the correction for the cell's size.", "These numbers aren't settled, and are only for information. With the Fermi level at the valence-band top, the formation energy came out at 5.94 eV at a charge of −2. Counted from the valence-band top, the runs put the level (+1/−1) at 0.90 eV.", "At a charge of +3, where it isn't stable, the last carriers may be the band's own, which only so small a cell holds near the defect. The level (+2/+1) lies inside r²SCAN's own valence band, and would leave the gap if it moved with that edge to HSE06's. Each charge's spin was chosen at a k-point that splits degenerate levels, and in PBEsol unless another came close there, so a higher one may be the true one. Only the nearest neighbours are listed, so longer bonds may be left out.", "The remaining notes are on the crystal's structure and ground state.", "Another structure of this formula, one built by analogy with a form of ZnMoN₂, in space group P6_3mc, lies 24 meV per atom below the crystal.", "In r²SCAN, a gap as narrow as this crystal's is often half the real one, or less."]}, "run_times": {"this_property": ["Our DFT code, r²SCAN single point, 8 runs: from 8 s (8 atoms, 192 k-points) to 70 s (96 atoms, 1 k-point) on 4 vCPUs (Intel Xeon), summing to 6.3 min.", "Our DFT code, HSE06 single point with band energies (8 atoms, 243 k-points, bands at 2 k-points): 37 s on 16 vCPUs (AMD EPYC).", "Our DFT code, HSE06 single point (8 atoms, 243 k-points): 33 s on 16 vCPUs (Intel Xeon).", "Our DFT code, r²SCAN single point with band energies (8 atoms, 300 k-points, bands at 4 k-points): 6 s on 4 vCPUs (AMD EPYC).", "Our DFT code, r²SCAN DFPT Γ-point phonons, permittivity and Born charges with their ground state (8 atoms, 243 k-points, further k-points of its own for the field's response): 15 s on 16 vCPUs (AMD EPYC).", "pydefect, finite-size charge corrections, 23 runs: 2 to 3 s each on 4 vCPUs, summing to 55 s.", "Its runs, timed or not, include those on the perfect crystal, and any on an element, but not those behind its hull of competing phases."]}}